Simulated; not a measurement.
{"formula": "BaLaMn2O6", "space_group": "P4/mmm", "property": "a calculation that gave no result", "of": {"calculation": "a search for hops in a learned potential", "settings": {"ion": "O", "by": "interstitial"}}, "method": {"name": "a search for hops in a learned potential, for the crystal as relaxed in r²SCAN+U (U = 1.7 eV on Mn)", "program": "UPET 0.3.1, and the DFT code"}, "notes": ["The remaining notes are on the crystal's structure and ground state.", "r²SCAN+U can choose the wrong magnetic order, or give one to a crystal that really has none."], "caution": "The crystal's structure or ground state is in some doubt; see the notes after the results.", "structure": {"cell": {"a": 3.914, "c": 7.815}, "sites": [["Ba", "1a", 0, 0, 0], ["La", "1b", 0, 0, 0.5], ["Mn", "2h", 0.5, 0.5, 0.252], ["O", "1c", 0.5, 0.5, 0], ["O", "1d", 0.5, 0.5, 0.5], ["O", "4i", 0, 0.5, 0.2691]], "relaxed_in": "r²SCAN+U (U = 1.7 eV on Mn)", "starting_structure": "a calculated one from the Materials Project"}, "ground_state": {"method": "r²SCAN+U", "program": "dft", "energy_above_hull_meV_per_atom": 0, "magnetic_order": "ferromagnetic"}, "notes_on_the_results": {"notes": ["No barrier is given for interstitial O, since the search in the learned potential failed to reach the saddle of a hop that may decide the barrier. So DFT had no sound path to calculate. The search ran in the learned potential PET-OMat, in a supercell of 80 atoms that repeats every 11.1 Å, with the crystal's lattice held. The interstitial and its saddles were then relaxed again in a cell of 320 atoms (15.7 Å), whose energies are given. The interstitial can rest in several forms. Form A is at (0.10, 0.50, 0.36), with 1 Mn at 1.91 Å and 1 O at 1.42 Å. Form B, which is 0.01 eV lower, is at (0.10, 0.35, 0.28), with 1 Mn at 1.87 Å and 1 O at 1.42 Å. Form C, which is 0.01 eV higher, is at (0.34, 0.50, 0.06), with 1 Mn at 1.85 Å and 1 O at 1.41 Å. Form D, which is 0.14 eV higher, is at (0.34, 0.50, 0.46), with 1 Mn at 1.88 Å and 1 O at 1.42 Å. Energies are counted from the interstitial's lowest form. The interstitial's lowest hops are one from form C to form C, in which 2 atoms move together, by 0.76 and 0.76 Å, with its saddle at 0.03 eV; another from form C to form C, in which 2 atoms move together, by 0.76 and 0.76 Å, at 0.04 eV; another from form C to form C, in which 2 atoms move together, by 0.76 and 0.76 Å, at 0.06 eV; one from form B to form B, of 0.70 Å, at 0.21 eV; one from form B to form A, of 0.84 Å along ⟨101⟩, at 0.22 eV. Of 40 candidate hops, 30 were followed to a saddle. The search dropped 4 of the 40 beforehand, for lying over about 5 eV halfway or for sliding to another resting place. As the potential relaxes them, without DFT, the hops that it followed to a saddle cross the crystal in the ab plane at 0.84 eV, which is at best an upper limit. That figure doesn't count as a value. As the potential relaxes it, a form of the interstitial has equivalent places 0.7 Å apart, which the search counts as one. No saddle was sought for the step between them, so if the path needs that step, the barrier may be higher. Halfway along, and roughly relaxed by the potential in the smaller cell, 2 hops whose saddles weren't reached lie at 0.10 eV and 0.77 eV. The search broke down there, so that is no result. One of their bands had its highest image at 27.32 eV when given up, which is no result either. Every barrier, place, length and energy here, but the perfect crystal's, comes from structures that the learned potential relaxed and DFT didn't. Fixed settings of the search for hops, unless a run says otherwise: BFGS relaxes the defect's forms to 0.015 eV/Å or for 150 steps, whichever comes first. Each hop is first relaxed halfway along, in up to 5 of the roomiest ways past the atoms in between. Only hops that may bear on a barrier, and a few more, get a band, by one of those ways. Another way gets one only if its middle lies below that band's top, so a lower way can be missed. A band starts with 5 to 9 images between its ends, and has springs of 1 eV/Å² and the improved tangent. FIRE moves it to 0.3 eV/Å or for 25 steps, and then, with its top image climbing and looser limits for the others, to 0.04 eV/Å or for 80 steps. A band that passes a resting place is split there. A top image that hasn't settled is then moved on its own, by BFGS. A hop is given up if its ends relax to other places, if over 0.12 eV/Å is left on its top image, or if an atom jumps over 2.2 Å between images. In a larger cell BFGS relaxes each form and saddle to 0.01 eV/Å or for 110 steps, with a saddle kept from moving along its unstable mode, or along its band if none is found. It counts as lost there if its fastest atom's distance to one of its 4 nearest neighbours changes by over 0.3 Å. Any band still running 120 minutes into the search is stopped, and so is any relaxation at 180 minutes. Fixed settings of the denser bands in PET-OMat: up to 12 hops that still have no saddle, and may decide the easiest path or the barrier that was asked for, get such bands from two starts, and keep the lower. Those have 7 to 35 images between their ends, whatever number the run has set, and springs of 5 eV/Å². FIRE moves them whole for up to 250 steps, and only then do their top images climb, by BFGS. They are given up 220 minutes into the search, and in this potential the search's other two limits on time are 180 minutes longer than usual. Within one search, any second potential only recalculates the energies, with no atom moved, and its figures aren't given here.", "The remaining notes are on the crystal's structure and ground state.", "The Mn ions lie on a symmetry axis and, by a rough count from the net moment, may have their d level partly filled, and no run started from a Jahn–Teller distortion that alternates from ion to ion. So r²SCAN+U could have missed a gap that needs such a distortion, or an order of the orbitals or charges.", "The crystal comes out as a metal with its U, which suits insulators: a U favours moments, and an order of charges or orbitals that would open a gap can be missed."]}, "run_times": {"this_calculation": ["The learned potential PET-OMat, relaxations and nudged elastic bands for an interstitial's hops, then single points of the smaller cell in MACE-MPA-0 (81 atoms, at least 30 paths, minima and saddles relaxed again with 321 atoms): 4.1 h on 16 vCPUs (AMD EPYC)."]}}